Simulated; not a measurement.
{"formula": "MgHgNpI6", "space_group": "P312", "property": "magnetic ordering temperature, exchange couplings and magnons", "method": {"name": "r²SCAN+rVV10 fit to collinear orders' energies, with a classical Monte Carlo", "program": "The DFT code and UppASD 6.0.2", "known_error": "Our tests had too few crystals with such spins to give its error."}, "notes": ["The couplings are from the energies of collinear orders, with the relaxed crystal held. 10 runs were made, in cells of up to 36 atoms. The k-meshes have 16 to 32 points.", "The Curie–Weiss temperature is much rougher than an ordering temperature, and can have the wrong sign where couplings compete.", "With the same couplings, quantum spins S would have mean-field and Curie–Weiss temperatures (S + 1)/S times as large as these classical ones.", "The remaining notes are on the crystal's structure and ground state.", "A partly filled 5f shell has several states in r²SCAN, and a calculation can end in one that is up to 0.1 eV per atom above the lowest, with another gap and another ranking of the magnetic orders.", "The ground state's moments on neptunium are the spins alone, without the orbital moments that spin–orbit coupling brings. The real moments on neptunium, and their order, may be quite different, or they may vanish.", "r²SCAN puts the filled 5f levels of neptunium too high and the empty ones too low, so the real gap may be much wider than r²SCAN's, as it was by 1.5 to 2 eV in our tests of three dioxides.", "r²SCAN+rVV10 can choose the wrong magnetic order, or give one to a crystal that really has none."], "caution": "Some of these results are doubtful; see the notes after them.", "structure": {"cell": {"a": 7.435, "c": 8.32}, "sites": [["Mg", "1a", 0, 0, 0], ["Hg", "1d", "1/3", "2/3", 0.5], ["Np", "1e", "2/3", "1/3", 0], ["I", "6l", 0.3252, 0.0139, 0.2076]], "relaxed_in": "r²SCAN+rVV10", "starting_structure": "a calculated one from the Alexandria database"}, "values": {"neel_temperature_K": null}, "ground_state": {"method": "r²SCAN+rVV10", "program": "dft", "energy_above_hull_meV_per_atom": 143, "magnetic_order": "antiferromagnetic"}, "notes_on_the_results": {"notes": ["The fit is too poor for any of the figures below to be given as a value. Such a misfit comes from couplings of more than two spins, from orbitals that are filled differently in different orders, or from longer couplings than could be fitted.", "They are fitted to E = −Σ J e·e over pairs of unit vectors, so a positive J favours parallel spins. There are 2 couplings, out to 8.3 Å, which take in those of longer bonds. Of the couplings, 1 is too small to tell from none, and taken as none. The fit misses the energies by 0.64 meV per spin, where those energies span 3.1 meV per spin. The spins are Np 3.0 μB, by the orders' net moments. Spin–orbit coupling is left out, and the functional describes the f moments of Np badly, so what follows may be far from the truth.", "The chief couplings in meV, each with the first atom's number of such neighbours and how their spins lie: Np–Np −1.06 (2 at 8.32 Å, opposed).", "All of one atom's couplings add up to: Np +2.12 meV. In such a sum each counts as positive where it favours this order. In the model, parallel spins lie 2.1 meV per spin above this order, with the structure held.", "In the model this order is stable against every small turn, so no spiral, canting or other order lies lower.", "In a classical Monte Carlo (UppASD) it orders at 0.27 K, against 8.2 K in mean field. Its couplings of over a twentieth of the strongest join the spins only into chains. The Monte Carlo's figure then rests on what little holds the order together, and on the shape of the sample that was simulated, so it isn't given as a value. Whether and where the real crystal orders would also depend on quantum fluctuations and on the anisotropy, which is left out. The Curie–Weiss temperature is −8.2 K for these classical spins.", "Magnons, by UppASD's linear spin-wave theory without anisotropy: their band is 1.4 meV wide, and long waves travel at 1.8 km/s in the fastest direction. The long waves' speed in the slowest direction couldn't be settled. But the long waves depend too much on distant couplings for that to be given as a value.", "The remaining notes are on the crystal's structure and ground state.", "The crystal's strongest bonds, judged by their lengths, formed layers before its relaxation, and now form a three-dimensional network.", "The ground state's band edges weren't searched for again with spin–orbit coupling, so its gap with that may be too wide."]}, "run_times": {"this_property": ["r²SCAN+rVV10 single point, 10 runs (spin-polarised): from 83 s (18 atoms, 32 k-points) to 16 min (36 atoms, 16 k-points) on 16 vCPUs (Intel Xeon), summing to 52 min.", "UppASD, classical Heisenberg Monte Carlo temperature scan with the model's ground state and spin waves (2 spins and 2 couplings per cell, supercells of some thousands of spins): 37 s on 16 vCPUs (AMD EPYC).", "Together these used 14 vCPU-hours."]}}